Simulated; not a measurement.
{"property": "binding energies and charge levels of a defect pair", "host": "zinc-blende ZnSe", "formula": "ZnSe", "space_group": "F-43m", "defect": "a vacancy of Zn next to a vacancy of Zn", "symbol": "v_Zn–v_Zn", "method": "The defects' values and the gaps are calculated by DFT, and not measured. The main ones are the hybrid HSE06's, with r²SCAN's beside them where those were obtained. The program is the DFT code, a plane-wave PAW code, at 420 eV, with one mean-value k-point in each supercell. In every functional the cell is held at r²SCAN's lattice, and the host's sites and the distances between them are r²SCAN's. At each charge r²SCAN relaxed many starts in the small cell (sites, bonds made or broken, spins and random moves), and the best of those in the main cell. HSE06 then relaxed the best few at the charges that might be stable, with further starts where a carrier might settle on one atom. Charged cells have Kumagai and Oba's correction (Phys. Rev. B 89, 195205), by our own code, with the static permittivity. Band edges are the perfect crystal's in the same functional, a hybrid's from a coarse mesh plus r²SCAN's change to a fine one, and they aren't shifted to the measured gap. As a check of the size, r²SCAN's lowest structures were relaxed again in the large cell. There is no spin–orbit coupling, dispersion term or vibrational energy. Each run's spin is collinear and fixed. Open shells with no net spin were tried only on dangling bonds in a covalent crystal, or where some moments had turned over by themselves. Holes on separate anions were mostly tried only with parallel spins, so their net spin is undecided.", "known_error": "Against 60 measured levels of pairs, most of them in Si and none a deep one in an oxide, this method's HSE06 missed by 0.09 eV on average and by at most 0.42, so close levels or spins may be in the wrong order, and 14 of the 60 came out metastable or at or beyond a band's edge. Against 18 measured binding energies HSE06 missed by 0.21 eV on average and by at most 0.74, nearly always binding too strongly. Other functionals' values weren't checked against measurements. Levels in wide-gap oxides and nitrides are probably less sure, since they move with the share of exact exchange. The large cell moved about 95% of r²SCAN's levels and bindings by 0.09 eV or less, though it tends to move a layered host's further. Searching 61 defects again, with three times the random moves, found a lower state in HSE06 for 5 of them, by 0.2 to 0.5 eV, and at 7 of 183 stable charges.", "definitions": "The two parts are nearest neighbours of their kinds of site, and an interstitial lies beside its partner or on an atom beside it. A binding energy is the separate parts' energy less the pair's, so it's positive where they attract. At a fixed charge the parts share it in the cheapest way that their counted states allow, which may leave a hole (h⁺) or an electron (e⁻) to the crystal. At a given Fermi level each has its own stable charge, and electrons come and go at that level. A neutral defect is the lowest of its neutral state and its charged ones with their carriers given to the crystal, at the band's edge or self-trapped. Each charge has the lowest sites, shape and spin that were found for it, so a level may join states on unlike sites. Levels are thermodynamic. Stable charges, structures and unlabelled values are HSE06's. A level at or just beyond an edge is of a localised state, and may lie inside the real gap, above all where HSE06's is too narrow. Another functional's values are for the same charges, from its own valence band, and may lie outside its own gap. They're left out where no such state was obtained in it, or its lowest isn't counted. A state isn't counted if a carrier has over 30% of its weight spread on the far half of the atoms, so shallow, hydrogen-like levels are missing, and such a donor or acceptor shows as charged across the gap. Nor is one in which the host breaks down at an extreme charge, by joining its anions with more holes than the parts bring or by further atoms leaving their sites, though most that have a milder charge's shape do count, as do most pairs with v_O at +2. Such states weren't searched in full. A state's energy is its cell's less the perfect cell's, with its electrons exchanged at the valence band's top and no reservoir for its atoms. Its nearest atoms are in Å from its middle. An atom's moment is the spin in its share of the cell, which can be a neighbour's dangling bond's. A small v is a vacancy.", "notes_with_values_in_HSE06_unless_they_name_another_method": ["Some of these results are doubtful; see the notes after them."], "band_gap_eV": {"HSE06": 2.42, "r2SCAN": 1.87}, "binding_energies": {"at_fixed_charge": [{"reaction": "v_Zn(0) + v_Zn(0) → v_Zn–v_Zn(0)", "binding_eV": {"HSE06": 1.4, "r2SCAN": 0.85, "r2SCAN_in_the_large_cell": 0.91}}, {"reaction": "v_Zn(-1) + v_Zn(-1) → v_Zn–v_Zn(-2)", "binding_eV": {"HSE06": 0.7, "r2SCAN": 0.2, "r2SCAN_in_the_large_cell": 0.22}}, {"reaction": "v_Zn(-2) + v_Zn(-1) → v_Zn–v_Zn(-3)", "binding_eV": {"HSE06": -0.17, "r2SCAN": -0.32, "r2SCAN_in_the_large_cell": -0.32}}, {"reaction": "v_Zn(-2) + v_Zn(-2) → v_Zn–v_Zn(-4)", "binding_eV": {"HSE06": -1.75, "r2SCAN": -1.7, "r2SCAN_in_the_large_cell": -1.7}}], "by_fermi_level_in_HSE06": [{"fermi_level": "the valence band's top", "reaction": "v_Zn(+1) + v_Zn(+1) + 2 e⁻ → v_Zn–v_Zn(0)", "doubt": "Undecided, since in HSE06 it would move by -0.6 eV with the rearranged states that aren't counted.", "binding_eV": {"HSE06": 1.3}}, {"fermi_level": "mid-gap", "reaction": "v_Zn(-2) + v_Zn(-2) → v_Zn–v_Zn(-2) + 2 e⁻", "binding_eV": {"HSE06": -0.37}}, {"fermi_level": "the conduction band's bottom", "reaction": "v_Zn(-2) + v_Zn(-2) → v_Zn–v_Zn(-4)", "binding_eV": {"HSE06": -1.75}}], "between_neutral_defects_in_HSE06": {"binding_eV": {"HSE06": 1.4}, "with_their_carriers_in_the_crystal": []}, "further_apart_in_r2SCAN": {"charge": -4, "about": "Some pairings beyond nearest neighbours, on the nearest pair's kinds of site, each relaxed once at its spin, with no search. A negative energy means that it's bound more strongly.", "pairings": [{"sites_apart_Å": 5.67, "energy_above_the_nearest_pair_eV": {"r2SCAN": -0.6}}]}}, "stable_charges_in_HSE06": [0, -2, -3, -4], "charge_transition_levels": [{"transition": "(0/-2)", "above_valence_band_eV": {"HSE06": 0.95, "r2SCAN": 0.53, "r2SCAN_in_the_large_cell": 0.53}, "below_conduction_band_in_HSE06_eV": 1.47}, {"transition": "(-2/-3)", "above_valence_band_eV": {"HSE06": 1.54, "r2SCAN": 0.99, "r2SCAN_in_the_large_cell": 0.99}, "below_conduction_band_in_HSE06_eV": 0.87}, {"transition": "(-3/-4)", "above_valence_band_eV": {"HSE06": 2.25, "r2SCAN": 1.84, "r2SCAN_in_the_large_cell": 1.83}, "below_conduction_band_in_HSE06_eV": 0.16}], "levels_of_metastable_charges_between": [{"transition": "(0/-1)", "above_valence_band_eV": {"HSE06": 1.21, "r2SCAN": 0.56}, "below_conduction_band_in_HSE06_eV": 1.2}, {"transition": "(-1/-2)", "above_valence_band_eV": {"HSE06": 0.69, "r2SCAN": 0.5}, "below_conduction_band_in_HSE06_eV": 1.73}], "parts_alone": {"v_Zn": {"stable_charges_in_HSE06": [1, 0, -1, -2], "charge_transition_levels": [{"transition": "(+1/0)", "above_valence_band_eV": {"HSE06": 0.05, "r2SCAN": -0.33}, "below_conduction_band_in_HSE06_eV": 2.36}, {"transition": "(0/-1)", "above_valence_band_eV": {"HSE06": 0.6, "r2SCAN": 0.21, "r2SCAN_in_the_large_cell": 0.19}, "below_conduction_band_in_HSE06_eV": 1.82}, {"transition": "(-1/-2)", "above_valence_band_eV": {"HSE06": 0.67, "r2SCAN": 0.47, "r2SCAN_in_the_large_cell": 0.45}, "below_conduction_band_in_HSE06_eV": 1.75}]}}, "states": [{"method": "HSE06", "charge": 1, "stable_for_fermi_levels_eV": null, "net_spin_μB": 1, "structure": "A 4-fold site of Zn is empty. A 4-fold site of Zn is empty. The two empty sites are 4.01 Å apart. Of the host's other atoms, these have drawn together: Se–Se from 4.01 to 2.40 Å and Se–Se from 4.01 to 2.40 Å. Of the host's other atoms, these have drawn apart: Zn–Se from 2.45 to 3.59 Å, Zn–Se from 2.45 to 3.71 Å and Zn–Se from 2.45 to 3.59 Å. Its largest moments, in μB, are 0.67 on Se.", "energy_eV": {"HSE06": 6644.927}, "of_which_Kumagai_Oba_correction_eV": -0.004}, {"method": "HSE06", "charge": 0, "stable_for_fermi_levels_eV": [0.0, 0.95], "net_spin_μB": 0, "structure": "One Se lies between the sites, with 2 Se at 2.38 Å. A 4-fold site of Zn is empty, 1.20 Å from the Se. A 4-fold site of Zn is empty, 3.01 Å from the Se. A 4-fold site of Se is empty, 2.21 Å from the Se.", "energy_eV": {"HSE06": 6644.621}, "of_which_Kumagai_Oba_correction_eV": 0, "nearest_atoms": ["Se 0.51 0.79 -0.51", "Se -2.87 -1.10 2.87", "Se -2.90 1.54 0.26", "Se -0.26 1.54 2.90", "Se 2.60 -1.12 -2.60", "Se -0.19 1.74 -2.58", "Se 2.58 1.74 0.19", "Zn -1.90 -2.96 -1.55", "Zn 1.55 -2.96 1.90", "Zn 1.12 3.13 1.78", "Zn -1.78 3.13 -1.13"], "next_state_found": {"method": "HSE06", "higher_by_eV": {"HSE06": 0.47}, "net_spin_μB": 0, "structure": "A 4-fold site of Zn is empty. A 4-fold site of Zn is empty. The two empty sites are 4.01 Å apart. Of the host's other atoms, these have drawn together: Se–Se from 4.01 to 2.40 Å and Se–Se from 4.01 to 2.40 Å. Of the host's other atoms, these have drawn apart: Zn–Se from 2.45 to 3.59 Å, Zn–Se from 2.45 to 3.72 Å and Zn–Se from 2.45 to 3.61 Å."}}, {"method": "HSE06", "charge": -1, "stable_for_fermi_levels_eV": null, "net_spin_μB": 1, "structure": "A 4-fold site of Zn is empty. A 4-fold site of Zn is empty. The two empty sites are 4.01 Å apart. Of the host's other atoms, these have drawn together: Se–Se from 4.01 to 2.40 Å. Of the host's other atoms, these have drawn apart: Zn–Se from 2.45 to 3.61 Å. Its largest moments, in μB, are 0.63 on Se.", "energy_eV": {"HSE06": 6645.832}, "of_which_Kumagai_Oba_correction_eV": 0.234}, {"method": "HSE06", "charge": -2, "stable_for_fermi_levels_eV": [0.95, 1.54], "net_spin_μB": 0, "structure": "A 4-fold site of Zn is empty. A 4-fold site of Zn is empty. The two empty sites are 4.01 Å apart. Of the host's other atoms, these have drawn together: Se–Se from 4.01 to 2.41 Å. Of the host's other atoms, these have drawn apart: Zn–Se from 2.45 to 3.59 Å.", "energy_eV": {"HSE06": 6646.523}, "of_which_Kumagai_Oba_correction_eV": 0.7, "nearest_atoms": ["Se 1.43 0.60 0.60", "Se 1.52 2.30 2.30", "Se 1.31 -2.71 -2.70", "Se -1.31 -2.70 -0.07", "Se -1.31 -0.07 -2.70", "Se -1.37 0.06 2.75", "Se -1.37 2.76 0.06"], "next_state_found": {"method": "HSE06", "higher_by_eV": {"HSE06": 0.62}, "net_spin_μB": 2, "structure": "A 4-fold site of Zn is empty. A 4-fold site of Zn is empty. The two empty sites are 4.01 Å apart. Its largest moments, in μB, are 0.82 on Se and 0.63 on Se."}}, {"method": "HSE06", "charge": -3, "stable_for_fermi_levels_eV": [1.54, 2.25], "net_spin_μB": 1, "structure": "A 4-fold site of Zn is empty. A 4-fold site of Zn is empty. The two empty sites are 4.01 Å apart. Its largest moments, in μB, are 0.81 on Se.", "energy_eV": {"HSE06": 6648.064}, "of_which_Kumagai_Oba_correction_eV": 1.375, "nearest_atoms": ["Se 1.34 2.70 2.70", "Se 1.34 -2.70 -2.70", "Se -1.33 -2.73 -0.07", "Se -1.33 0.07 2.73", "Se -1.33 -0.07 -2.73", "Se -1.33 2.73 0.07", "Se 1.29 0.00 0.00"]}, {"method": "HSE06", "charge": -4, "stable_for_fermi_levels_eV": [2.25, 2.42], "net_spin_μB": 0, "structure": "A 4-fold site of Zn is empty. A 4-fold site of Zn is empty. The two empty sites are 4.01 Å apart.", "energy_eV": {"HSE06": 6650.316}, "of_which_Kumagai_Oba_correction_eV": 2.35, "nearest_atoms": ["Se -2.73 -1.31 2.73", "Se 2.73 -1.32 -2.73", "Se 0.07 1.34 -2.74", "Se 2.74 1.33 -0.07", "Se -2.74 1.34 0.08", "Se -0.07 1.34 2.74", "Se 0.00 -1.25 0.00"]}], "search": {"charges_tried": [-6, -5, -4, -3, -2, -1, 0, 1, 2, 3, 4], "r2SCAN_relaxations_in_the_small_cell": 622, "r2SCAN_relaxations_in_the_main_cell": 66, "HSE06_relaxations": 43}, "host_crystal": {"lattice": "relaxed in r²SCAN", "primitive_cell_Å": ["2.8330 -2.8330 0.0000", "-2.8330 0.0000 -2.8330", "2.8330 2.8330 0.0000"], "atoms_Å": ["Zn 0.0000 0.0000 0.0000", "Se 1.4165 -1.4165 -1.4165"], "static_permittivity_in_r2SCAN_xx_yy_zz": [9.5, 9.5, 9.5], "supercells": {"small": {"atoms": 64, "nearest_image_Å": 11.3}, "main": {"atoms": 216, "nearest_image_Å": 17.0, "matrix": [[-3, 0, 3], [-3, 0, -3], [-3, -6, -3]], "k_point": [0.23, -0.23, -0.25]}, "large": {"atoms": 440, "nearest_image_Å": 23.7}}}, "notes_on_the_results": {"notes_with_values_in_HSE06_unless_they_name_another_method": ["v_Zn–v_Zn(0) is metastable: in r²SCAN the same atoms are 0.19 eV lower as another defect, which isn't counted and wasn't itself searched. There: One Se lies 0.57 Å from a 4-fold site of Zn, with 3 Se at 2.55 to 2.61 Å. A 4-fold site of Zn is empty, 4.47 Å from the Se. A 4-fold site of Se is empty, 3.03 Å from the Se. The two empty sites are 2.45 Å apart.", "v_Zn–v_Zn(0) has more of the host's atoms off their sites than at -4, so its further carriers may be held by the rearranged host as much as by the defect.", "In HSE06, for Fermi levels from 0.00 to 0.45 eV, the atoms of v_Zn–v_Zn are lowest at the charge +1, by up to 0.45 eV, with an atom on or near another's site. That is taken as another defect and isn't counted, so the charges that are given as stable there are only metastable. There: One Se lies on a 4-fold site of Zn, with 3 Se at 2.40 to 2.71 Å. A 4-fold site of Zn is empty, 4.07 Å from the Se. A 4-fold site of Se is empty, 2.61 Å from the Se. The two empty sites are 2.45 Å apart. Its largest moments, in μB, are 0.36 on Se, 0.27 on Se, 0.10 on Se and 0.10 on Se.", "v_Zn(+1) has more bonds between the host's anions than at -2, so its further holes may be held by the rearranged host as much as by the defect.", "v_Zn(+2) has a state in which atoms of the host have joined or left their sites to take the further holes, which isn't counted. It would lie under the less positive charges for a Fermi level below 0.29 eV."]}, "run_times": ["search of many r²SCAN relaxations, four at a time, in the small cell, 14 runs (62 to 63 atoms): 1,226 to 3,703 s each on 16 vCPUs (AMD EPYC).", "r²SCAN relaxation, in the main cell: 73 s on 32 vCPUs (AMD EPYC).", "r²SCAN relaxation, in the main cell, 67 runs: 7 to 31 s each on one H100.", "HSE06 band edges, in the primitive cell (2 atoms): 11 s on 32 vCPUs (AMD EPYC).", "r²SCAN band edges, in the primitive cell, 2 runs (2 atoms): 5 to 31 s each on 32 vCPUs (AMD EPYC).", "HSE06 relaxation, in the main cell, 44 runs: 16 to 122 s each on one H100.", "r²SCAN relaxation, in the large cell, 5 runs: 13 to 35 s each on one H100."]}